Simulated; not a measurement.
{"formula": "LaMgPd", "space_group": "P-62m", "property": "phonon-limited electrical resistivity", "method": {"name": "Harmonic phonons and their coupling to the electrons by linear response in r²SCAN, without spin–orbit coupling, and then the Boltzmann equation, whose result our own script scales to the converged plasma energy", "program": "dft", "known_error": "In our tests it gave 0.35 to 1.6 times the measured resistivities of 37 compounds, and typically 0.85 times."}, "notes": ["The mesh of phonons stands for a supercell 12 Å wide. The electrons' smearing of 0.4 eV, with which the phonons were calculated, can hide a weak charge-density wave. For the sums over the Fermi surface, the phonons and their coupling were interpolated onto a much denser mesh.", "The resistivity that is given without an axis is the inverse of the conductivity's mean over directions, the mean free path is a mean too, and the plasma energy a root mean square.", "Spin fluctuations are left out, and if they are strong here they would add to the resistivity.", "In our tests on 20 superconductors, λ in r²SCAN was typically 1.5 times the value inferred from experiment."], "structure": {"cell": {"a": 7.764, "c": 4.145}, "sites": [["La", "3f", 0.4181, 0, 0], ["Mg", "3g", 0.7673, 0, 0.5], ["Pd", "1a", 0, 0, 0], ["Pd", "2d", "1/3", "2/3", 0.5]], "relaxed_in": "r²SCAN", "starting_structure": "a calculated one from the Materials Project"}, "values": {"resistivity_300K_microohm_cm": 65, "resistivity_by_axis_300K_microohm_cm": {"a": 79, "c": 48}, "resistivity_rise_300K_percent_per_K": 0.35, "resistivity_77K_microohm_cm": 13, "resistivity_of_8nm_wire_along_best_of_three_axes_300K_microohm_cm": 57, "current_weighted_mean_free_path_300K_nm": 3.5, "drude_lifetime_300K_fs": 8.0, "electronic_thermal_conductivity_by_wiedemann_franz_300K_W_per_m_K": 11, "plasma_energy_eV": 3.1, "plasma_energy_by_axis_eV": {"a": 2.8, "c": 3.6}, "root_mean_square_fermi_speed_1e6_m_per_s": 0.34, "states_of_both_spins_at_fermi_level_per_eV_per_atom": 0.75, "electron_phonon_coupling_lambda": 0.57, "transport_electron_phonon_coupling": 0.56, "phonon_energy_below_which_half_of_the_transport_coupling_lies_meV": 9.5, "phonon_energy_below_which_half_of_the_resistivity_at_77K_lies_meV": 9.2}, "ground_state": {"method": "r²SCAN", "program": "dft", "energy_above_hull_meV_per_atom": 0, "magnetic_order": "none"}, "notes_on_the_results": {"notes": ["In μΩ cm, the resistivity is 1207 times the transport coupling, λ_tr, over the square of the plasma energy in eV, times 0.98 for how fully 300 K excites the phonons, and times 0.92 for the rest: the current favours the states that scatter least, and the bands change within kT of the Fermi level. The rise with temperature and the value at 77 K are by Ziman's formula, which at 77 K lay 10 to 80% above the full Boltzmann equation in our tests.", "The wire is a square one along c, the best of three directions at right angles, whose walls scatter every electron diffusely. Wires in other directions may differ: in our two tests on cubic metals, they gave up to 7% more in NiAl, and about twice as much in ReO₃.", "The mean free path isn't scaled to the converged plasma energy, and its convergence with the mesh for the Fermi surface wasn't checked. With an eighth of the points on the mesh for the Fermi surface, the resistivity comes out within 1%, and the wire's differs by 1%. The density of states on the mesh for the Fermi surface is 4% above the converged one, so λ is probably about as much too high. The figure that is given for the states at the Fermi level is the converged one, and not the mesh's. The phonons' own mesh wasn't refined. At q = (0, 0, 0.5) and q = (0.5, 0, 0.5) in the reciprocal axes of the cell that is given, where a distortion would double the primitive cell, the phonons are merely interpolated, so an instability there could be missed.", "The remaining notes are on the crystal's structure and ground state.", "An estimate puts this formula's other structure higher. It rests on a stored DFT result in the DFT code's r²SCAN+rVV10, shifted by a fit to the scale of the DFT code's r²SCAN. Only the shift depends on a structure that a learned potential relaxed."]}, "run_times": {"this_property": ["r²SCAN single point, 2 runs (9 atoms): 10 s (54 k-points) and 27 s (588 k-points) on 4 vCPUs (AMD EPYC).", "r²SCAN relaxation (9 atoms, 225 k-points, 2 steps): 18 s on 4 vCPUs (AMD EPYC).", "r²SCAN DFPT electron–phonon coupling with its ground state, Boltzmann resistivity and Eliashberg equations (9 atoms, 324 k-points, 12-point q-mesh, 6,144-point fine k- and q-mesh): 12 min on 60 vCPUs (Intel Xeon).", "Together these used 12 vCPU-hours."]}}